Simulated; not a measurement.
{"formula": "NaMgRhF6", "space_group": "P-31c", "property": "effective masses", "method": {"name": "r²SCAN without spin–orbit coupling or phonons, as the bare bands' conductivity masses, averaged over each edge's carriers at 300 K", "program": "The DFT code and BoltzTraP2 26.3.1"}, "notes": ["A carrier's mass is the harmonic mean over directions.", "The distance to the next band is the least at one k-point, among the states within 0.1 eV of the edge.", "Values are capped at 50 mₑ. A heavier mass is only rough, and the interpolation's noise can make it far too light.", "Coordinates of k are in the reciprocal axes of the conventional cell.", "The remaining notes are on the crystal's structure and ground state.", "In our tests on compounds of Rh, Ir, Pd, Pt or Au with oxygen or a halogen, the gap in r²SCAN was typically 30 to 50% narrower than HSE06's, which may itself be too wide."], "caution": "Some of these results are doubtful; see the notes after them.", "values": {"electron_mass_mₑ": 26, "electron_masses_by_direction_mₑ": {"in the ab plane": 20, "along c": "over 50"}, "electron_density_of_states_mass_mₑ": 33, "effective_density_of_conduction_states_at_300_K_per_cm3": 4.8e+21, "conduction_bottom_at": "M", "distance_to_the_next_conduction_band_eV": 0.0, "hole_mass_mₑ": 45, "hole_masses_by_direction_mₑ": {"in the ab plane": 37, "along c": "over 50"}, "hole_density_of_states_mass_mₑ": 45, "effective_density_of_valence_states_at_300_K_per_cm3": 7.6e+21, "valence_top_at": "near k = (0.5, 0, 0.27)", "distance_to_the_next_valence_band_eV": 0.0}, "structure": {"cell": {"a": 5.221, "c": 9.67}, "sites": [["Na", "2b", 0, 0, 0], ["Mg", "2c", "1/3", "2/3", 0.25], ["Rh", "2d", "2/3", "1/3", 0.25], ["F", "12i", 0.0012, 0.3551, 0.6407]], "relaxed_in": "r²SCAN", "starting_structure": "a calculated one from the Alexandria database"}, "ground_state": {"method": "r²SCAN", "program": "dft", "energy_above_hull_meV_per_atom": 8, "magnetic_order": "none"}, "notes_on_the_results": {"notes": ["The conduction band comes within 0.02 eV of its bottom at a point near k = (0.5, 0, 0.27) too.", "Electrons, whose edge lies at M: 20.5 mₑ in the ab plane and 62 along c, with a harmonic mean of 26.5. Their band comes within 0.02 eV of that edge at a point near k = (0.5, 0, 0.27), where the gap counts as direct. Their density-of-states mass, with all bands and valleys, is 33.2 mₑ. At the edge's own wavevector, the next band lies 0.07 eV higher. Among the states within 0.1 eV of the edge, that vertical distance falls to zero.", "Holes, whose edge lies at a point near k = (0.5, 0, 0.27): 36.7 mₑ in the ab plane and 79 along c, with a harmonic mean of 44.6. Their density-of-states mass, with all bands and valleys, is 45.2 mₑ. At the edge's own wavevector, the next band lies 0.01 eV lower. Among the states within 0.1 eV of the edge, that vertical distance falls to zero.", "A check of the slopes at some points suggests that the interpolation makes the holes about 13% too heavy."], "on_the_method": {"known_error": "We have no test on bands as narrow as its electrons' and holes', whose masses depend strongly on the functional, and whose real carriers often hop as small polarons."}}, "run_times": {"this_property": ["r²SCAN single point with band energies, 3 runs (18 atoms, 48 k-points): from 9 s (bands at 2 k-points) to 19 s (bands at 40 k-points) on 4 vCPUs (Intel Xeon), summing to 46 s.", "r²SCAN single point with band energies, 2 runs (18 atoms, 48 k-points, bands at 320 k-points): 23 to 28 s each on 16 vCPUs (Intel Xeon).", "BoltzTraP2, band interpolation and Boltzmann transport (18 atoms, 10 bands, 51 irreducible k-points): 5 s on 4 vCPUs (AMD EPYC).", "Together these used 17 vCPU-minutes."]}}